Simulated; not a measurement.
{"series": "Ni through openings in monolayer 1H-MoS₂", "what_changes": "the opening", "about": "These values are gathered from the members' own records, and the series may have further members that aren't given here. A pair of members is compared in the methods that have both. The methods disagree on it if two put it in opposite orders, each by more than any stated margin, and it's otherwise too close to tell if one is within that margin. Signs are counted likewise. A percentage is null where the mean size is within the margin. Agreement between methods doesn't show that they're right.", "quantities": [{"quantity": "the barrier for one neutral atom to pass through, from where it lands on the upper face (0 where it falls into the opening; a low one can hide a deep trap, as it leaves out the energy to get away), in eV", "methods_and_checks": ["Plane-wave PAW DFT in our DFT code, on a neutral, free-standing sheet. r²SCAN+rVV10 (in TaS₂ and NbS₂, rev-vdW-DF2) relaxed the minima and paths, which the learned potential PET-MAD-S 1.6 proposed, and the other functionals are single points at its structures. The barriers are unchecked, as we found no measured one for a metal's passage through a known opening. Against related measurements, mostly on supported sheets or bulk crystals, r²SCAN+rVV10 missed two of our marks. Taking a top under the free atom's energy plus 0.3 eV as passable, it gave 4 of 5 reported outcomes (3 of them inferred with DFT's help), but not the only one that was blocked, Au at bilayer silica. For K on graphene it gave a binding 46% (0.46 eV) stronger, and a height just over 7% lower, than those on graphite, against marks of 25% and 7%. It met our marks on 6 bond lengths in graphene's holes (1.2% off on average; 4 are EXAFS fits of N-doped carbon powders) and on adatoms' sites and magnetism (5 of 6 right, but not Co's site). The search can miss a lower path or minimum. A second one, with other random starts and twice the effort, moved 5 of 58 random cases' barriers by over 0.1 eV: one down by 0.4 eV (53%), and four up by 8 to 14%. Another learned potential led DFT to a barrier over 0.1 eV lower in 2 of 27 (by 4 to 5%), and to such a deeper minimum in 1 of 28 (by 7% of its binding). Cells about twice as large moved 10 barriers by 0.05 eV on average (1.5% of their mean, but 45% of the smallest), and their binding energies by up to 7%, though the cases that depend most on the k-mesh weren't among them. In 4 cases VASP, on the same structures, differed by up to 0.02 eV in the barrier (at most 8%) and up to 0.13 eV in the binding energy (29% of that one)."], "members": [{"member": "Nb in place of one Mo", "note": "The path crosses the sheet about 3.7 Å from the defect's middle, and so beside the opening.", "r²SCAN+rVV10": 3.37, "HSE06+rVV10": 3.92, "rev-vdW-DF2": 3.18, "RPBE": 3.54}, {"member": "O in place of both S atoms of one column", "note": "In r²SCAN+rVV10 the cell's moment is 0 μB at the upper landing and 2 at the top, so the barrier assumes that the spin changes freely on the way.", "r²SCAN+rVV10": 3.53, "HSE06+rVV10": 3.0, "rev-vdW-DF2": 3.59, "RPBE": 3.78}, {"member": "O in place of one S of the upper face", "r²SCAN+rVV10": 3.7, "HSE06+rVV10": 3.63, "rev-vdW-DF2": 3.73, "RPBE": 3.98}, {"member": "Re in place of one Mo", "r²SCAN+rVV10": 2.95, "HSE06+rVV10": 2.8, "rev-vdW-DF2": 2.98, "RPBE": 3.25}, {"member": "a 21.8° tilt boundary of pentagons and heptagons, with Mo–Mo bonds", "note": "In r²SCAN+rVV10 the cell's moment is 0 μB at the upper landing and 2 at the top, so the barrier assumes that the spin changes freely on the way. In r²SCAN+rVV10 the opening holds the atom 1.5 eV more tightly than the perfect sheet does, so getting away costs more than passing.", "r²SCAN+rVV10": 0.97, "HSE06+rVV10": 0.81, "rev-vdW-DF2": 1.08, "RPBE": 1.11}, {"member": "a 21.8° tilt boundary of pentagons and heptagons, with S–S bonds", "note": "A trap lies on the path, out of which the atom has to climb about 1.0 eV in r²SCAN+rVV10, more than the barrier from above. In r²SCAN+rVV10 the opening holds the atom 2.5 eV more tightly than the perfect sheet does, so getting away costs more than passing.", "r²SCAN+rVV10": 0.48, "HSE06+rVV10": 0.36, "rev-vdW-DF2": 0.42, "RPBE": 0.48}, {"member": "no defect", "r²SCAN+rVV10": 3.55, "HSE06+rVV10": 3.45, "rev-vdW-DF2": 3.55, "RPBE": 3.85}, {"member": "one Mo vacancy", "note": "In r²SCAN+rVV10 the opening holds the atom 4.5 eV more tightly than the perfect sheet does, so getting away costs more than passing.", "r²SCAN+rVV10": 0.14, "HSE06+rVV10": 0.1, "rev-vdW-DF2": 0.13, "RPBE": 0.12}, {"member": "one S vacancy in the upper face", "r²SCAN+rVV10": 3.99, "HSE06+rVV10": 4.21, "rev-vdW-DF2": 4.05, "RPBE": 4.3}, {"member": "two S vacancies, one in each face and as close as they can be", "note": "In r²SCAN+rVV10 the cell's moment is 0 μB at the upper landing and 2 at the top, so the barrier assumes that the spin changes freely on the way. The top is a crossing of two electronic states, and not a smooth saddle. Other functionals would put that crossing elsewhere, so their single points there are probably too low.", "HSE06+rVV10": 2.39, "rev-vdW-DF2": 2.19, "RPBE": 2.5}, {"member": "two neighbouring S vacancies in the upper face", "note": "In r²SCAN+rVV10 the cell's moment is 0 μB at the upper landing and 2 at the top, so the barrier assumes that the spin changes freely on the way. The top is a crossing of two electronic states, and not a smooth saddle. Other functionals would put that crossing elsewhere, so their single points there are probably too low.", "r²SCAN+rVV10": 2.93, "HSE06+rVV10": 3.14, "rev-vdW-DF2": 3.1, "RPBE": 3.13}, {"member": "a vacancy of one Mo and three of its S neighbours (cut from the upper face)", "note": "From above the atom relaxes as far as it does from below, so no barrier was found on the way in. What holds it back is the depth of its minimum. In r²SCAN+rVV10 the opening holds the atom 2.1 eV more tightly than the perfect sheet does, so getting away costs more than passing.", "r²SCAN+rVV10": 0.0}, {"member": "two neighbouring empty S columns", "r²SCAN+rVV10": 1.45, "HSE06+rVV10": 1.59, "rev-vdW-DF2": 1.56, "RPBE": 1.78}, {"member": "three empty S columns about one ring", "note": "In r²SCAN+rVV10 the cell's moment is 2 μB at the upper landing and 0 at the top, so the barrier assumes that the spin changes freely on the way. In r²SCAN+rVV10 the opening holds the atom 1.3 eV more tightly than the perfect sheet does, so getting away costs more than passing.", "r²SCAN+rVV10": 0.7, "HSE06+rVV10": 1.04, "rev-vdW-DF2": 0.59, "RPBE": 0.96}, {"member": "a vacancy of one Mo and all its six S neighbours", "note": "From above the atom relaxes as far as it does from below, so no barrier was found on the way in. What holds it back is the depth of its minimum. Another drop stopped further out, at a height of 2.1 Å and 1.8 eV higher in r²SCAN+rVV10, and the hop in from there wasn't climbed. In r²SCAN+rVV10 the opening holds the atom 2.2 eV more tightly than the perfect sheet does, so getting away costs more than passing. ", "r²SCAN+rVV10": 0.0}]}, {"quantity": "the atom's binding energy in the deepest minimum that was found at the opening with the sheet's atoms in their places, from the free atom (positive where it binds), in eV", "methods_and_checks": ["Plane-wave PAW DFT in our DFT code, on a neutral, free-standing sheet. r²SCAN+rVV10 (in TaS₂ and NbS₂, rev-vdW-DF2) relaxed the minima and paths, which the learned potential PET-MAD-S 1.6 proposed, and the other functionals are single points at its structures. The barriers are unchecked, as we found no measured one for a metal's passage through a known opening. Against related measurements, mostly on supported sheets or bulk crystals, r²SCAN+rVV10 missed two of our marks. Taking a top under the free atom's energy plus 0.3 eV as passable, it gave 4 of 5 reported outcomes (3 of them inferred with DFT's help), but not the only one that was blocked, Au at bilayer silica. For K on graphene it gave a binding 46% (0.46 eV) stronger, and a height just over 7% lower, than those on graphite, against marks of 25% and 7%. It met our marks on 6 bond lengths in graphene's holes (1.2% off on average; 4 are EXAFS fits of N-doped carbon powders) and on adatoms' sites and magnetism (5 of 6 right, but not Co's site). The search can miss a lower path or minimum. A second one, with other random starts and twice the effort, moved 5 of 58 random cases' barriers by over 0.1 eV: one down by 0.4 eV (53%), and four up by 8 to 14%. Another learned potential led DFT to a barrier over 0.1 eV lower in 2 of 27 (by 4 to 5%), and to such a deeper minimum in 1 of 28 (by 7% of its binding). Cells about twice as large moved 10 barriers by 0.05 eV on average (1.5% of their mean, but 45% of the smallest), and their binding energies by up to 7%, though the cases that depend most on the k-mesh weren't among them. In 4 cases VASP, on the same structures, differed by up to 0.02 eV in the barrier (at most 8%) and up to 0.13 eV in the binding energy (29% of that one)."], "members": [{"member": "Nb in place of one Mo", "note": "The path crosses the sheet about 3.7 Å from the defect's middle, and so beside the opening.", "r²SCAN+rVV10": 3.83, "HSE06+rVV10": 3.59, "rev-vdW-DF2": 3.76, "RPBE": 3.09}, {"member": "O in place of both S atoms of one column", "note": "In r²SCAN+rVV10 a minimum away from the opening lies 0.51 eV deeper.", "r²SCAN+rVV10": 2.78, "HSE06+rVV10": 1.81, "rev-vdW-DF2": 2.96, "RPBE": 2.15}, {"member": "O in place of one S of the upper face", "r²SCAN+rVV10": 3.27, "HSE06+rVV10": 2.3, "rev-vdW-DF2": 3.41, "RPBE": 2.65}, {"member": "Re in place of one Mo", "r²SCAN+rVV10": 3.28, "HSE06+rVV10": 2.31, "rev-vdW-DF2": 3.43, "RPBE": 2.65}, {"member": "a 21.8° tilt boundary of pentagons and heptagons, with Mo–Mo bonds", "r²SCAN+rVV10": 4.79, "HSE06+rVV10": 4.07, "rev-vdW-DF2": 4.84, "RPBE": 3.93}, {"member": "a 21.8° tilt boundary of pentagons and heptagons, with S–S bonds", "r²SCAN+rVV10": 5.74, "HSE06+rVV10": 5.08, "rev-vdW-DF2": 5.71, "RPBE": 4.64}, {"member": "no defect", "r²SCAN+rVV10": 3.27, "HSE06+rVV10": 2.31, "rev-vdW-DF2": 3.42, "RPBE": 2.65}, {"member": "one Mo vacancy", "r²SCAN+rVV10": 7.73, "HSE06+rVV10": 7.2, "rev-vdW-DF2": 7.44, "RPBE": 6.53}, {"member": "one S vacancy in the upper face", "r²SCAN+rVV10": 4.19, "HSE06+rVV10": 3.56, "rev-vdW-DF2": 4.4, "RPBE": 3.56}, {"member": "two S vacancies, one in each face and as close as they can be", "note": "The top is a crossing of two electronic states, and not a smooth saddle. Other functionals would put that crossing elsewhere, so their single points there are probably too low.", "r²SCAN+rVV10": 3.95, "HSE06+rVV10": 3.29, "rev-vdW-DF2": 4.17, "RPBE": 3.36}, {"member": "two neighbouring S vacancies in the upper face", "note": "The top is a crossing of two electronic states, and not a smooth saddle. Other functionals would put that crossing elsewhere, so their single points there are probably too low.", "r²SCAN+rVV10": 4.17, "HSE06+rVV10": 3.47, "rev-vdW-DF2": 4.39, "RPBE": 3.58}, {"member": "a vacancy of one Mo and three of its S neighbours (cut from the upper face)", "r²SCAN+rVV10": 5.43, "HSE06+rVV10": 4.54, "rev-vdW-DF2": 5.41, "RPBE": 4.71}, {"member": "two neighbouring empty S columns", "r²SCAN+rVV10": 4.12, "HSE06+rVV10": 3.48, "rev-vdW-DF2": 4.32, "RPBE": 3.52}, {"member": "three empty S columns about one ring", "r²SCAN+rVV10": 4.58, "HSE06+rVV10": 3.7, "rev-vdW-DF2": 4.91, "RPBE": 4.09}, {"member": "a vacancy of one Mo and all its six S neighbours", "r²SCAN+rVV10": 5.44, "HSE06+rVV10": 4.86, "rev-vdW-DF2": 5.62, "RPBE": 4.95}], "agreement": {"margin": 0.1, "all methods": {"on_each_member's_sign": {"agree": 15, "disagree": 0}, "on_each_pair's_order": {"agree": 91, "disagree": 5, "too_close_to_tell": 9}}, "HSE06+rVV10 against r²SCAN+rVV10": {"on_each_member's_sign": {"agree": 15, "disagree": 0}, "on_each_pair's_order": {"agree": 94, "disagree": 3, "too_close_to_tell": 8}, "mean_difference": -0.733, "mean_absolute_difference_as_percent_of_the_mean_size": 16.5, "mean_absolute_difference_in_changes_between_members_as_percent_of_their_mean_size": 16.8}, "rev-vdW-DF2 against r²SCAN+rVV10": {"on_each_member's_sign": {"agree": 15, "disagree": 0}, "on_each_pair's_order": {"agree": 96, "disagree": 0, "too_close_to_tell": 9}, "mean_difference": 0.108, "mean_absolute_difference_as_percent_of_the_mean_size": 3.7, "mean_absolute_difference_in_changes_between_members_as_percent_of_their_mean_size": 12.0}, "RPBE against r²SCAN+rVV10": {"on_each_member's_sign": {"agree": 15, "disagree": 0}, "on_each_pair's_order": {"agree": 95, "too_close_to_tell": 8}, "mean_difference": -0.701, "mean_absolute_difference_as_percent_of_the_mean_size": 15.8, "mean_absolute_difference_in_changes_between_members_as_percent_of_their_mean_size": 15.0}}}]}